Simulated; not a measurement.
{"formula": "Zr6Ir2N", "space_group": "P2_1/c", "property": "Mössbauer parameters", "of": {"nucleus": "193Ir"}, "method": {"name": "r²SCAN", "program": "dft", "known_error": "These runs use's own PAW data, which differ from the ground state's."}, "notes": ["Spin–orbit coupling is left out, which can move the gradients at and beside Ir. In our tests it moved some heavy elements' by next to nothing, and Bi's in Bi₂Se₃ by over half."], "structure": {"cell": {"a": 5.995, "b": 6.459, "c": 10.691, "beta": 122.22}, "sites": [["Zr", "4e", 0.119, 0.0226, 0.242], ["Zr", "4e", 0.2373, 0.6926, 0.0559], ["Zr", "4e", 0.3635, 0.1846, 0.0574], ["Ir", "4e", 0.3083, 0.0987, 0.7567], ["N", "2a", 0, 0, 0]], "relaxed_in": "r²SCAN", "starting_structure": "a calculated one from the Alexandria database"}, "values": {"sites": {"Ir": {"isomer_shift_mm_per_s": 2.81, "quadrupole_splitting_mm_per_s": 4.4, "Vzz_1e21_V_per_m2": 27.9, "asymmetry": 0.38, "Vzz_axis": "at 54° to its shortest bond (to Zr)"}}}, "ground_state": {"method": "r²SCAN", "program": "dft", "energy_above_hull_meV_per_atom": 70, "magnetic_order": "none"}, "notes_on_the_results": {"notes": ["The parameters are for atoms at rest. Velocities are for the γ ray of 73 keV. The splitting has the sign of eQVzz, for the ground level's tabulated quadrupole moment Q of +751 mb (Stone, IAEA, INDC(NDS)-0833, 2021).", "By Löwdin's projections in the DFT code, Ir's d orbitals hold 7.95 electrons, and dxy + dx²−y² − (dxz + dyz)/2 − dz² is −0.02, with z along the axis of Vzz. These counts move charge from anions to cations, so they compare only between sites with like neighbours, and to about 0.03 electron. A positive imbalance makes Vzz more positive, but uneven p orbitals, which aren't counted, often outweigh it.", "The isomer shift is against Ir metal, from the density at the nucleus by a straight line that is fitted to the measured shifts of 7 sites. So few sites make the known error itself unsure, and five of them are complex ions, which we calculated in salts of our own choice."]}, "run_times": {"this_property": ["r²SCAN single point with electric field gradients (18 atoms, 560 k-points): 2.1 min on 16 vCPUs (Intel Xeon).", "r²SCAN single point with electric field gradients on a coarser k-mesh as a check (18 atoms, 240 k-points): 2.4 min on 4 vCPUs (Intel Xeon).", "r²SCAN single point (18 atoms, 240 k-points): 64 s on 16 vCPUs (Intel Xeon).", "Together these used 60 vCPU-minutes."]}}